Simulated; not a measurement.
{"formula": "Ta4V3Rh", "space_group": "P4/mmm", "property": "magnetic ground state among collinear orders", "method": {"name": "r²SCAN", "program": "dft", "known_error": "On metals of V to Ni other than oxides and halides in our tests, it told rightly whether a magnet has a net moment or is an antiferromagnet in 82 of 96, made strong magnets' net moments 14% too large on average, and gave moments to 13 of 22 that have no magnetic order. Its competing phases and elements may have used any of our builds. Put on one zero, their energies agreed within 0.13 meV per atom in nine of ten, but about one magnetic run in fifty ended in another state."}, "notes": ["The moments are spins alone, and a site's is that within a sphere whose radius is about 0.4 of its atom's shortest bond.", "A label such as V2 counts that element's sites, in the structure's order.", "The values with spin–orbit coupling rest on a further run, with no atom moved and the spins started along c. All the others leave it out.", "Plain r²SCAN's moments in the antiferromagnetic metals that we tested were about right where the measured ones are large, but 1 to 2 μB too high where those are about 2 μB or less. Plain r²SCAN also gives moments, small or large, to many metals that have no magnetic order."], "caution": "Some of these results are doubtful; see the notes after them.", "values": {"magnetic_order": "antiferromagnetic", "kind_of_order_is_decided_in_this_method": true, "net_moment_μB_per_formula_unit": 0.0, "site_moments_μB": {"Ta": [0.03, -0.03], "V2": [0.91, -0.91]}, "with_spin_orbit": {"sizes_of_spin_moments_μB": {"V": {"from": 0.0, "to": 0.88}}}, "without_it_on_the_same_k_points": {"sizes_of_spin_moments_μB": {"V": {"from": 0.0, "to": 0.84}}}, "list_of_orders": [{"order": "the ground state's order (spins opposed in none of the V2–V2 pairs at 4.45 Å, none at 6.29 Å and all at 6.33 Å)", "energy_meV_per_magnetic_atom": -3.8}, {"order": "parallel spins", "energy_meV_per_magnetic_atom": 0}, {"order": "spins opposed in all of the V2–V2 pairs at 4.45 Å, none at 6.29 Å and none at 6.33 Å", "energy_meV_per_magnetic_atom": 10.0}, {"order": "spins opposed in all of the V2–V2 pairs at 4.45 Å, none at 6.29 Å and all at 6.33 Å", "energy_meV_per_magnetic_atom": 11.5}]}, "structure": {"cell": {"a": 4.449, "c": 6.321}, "sites": [["Ta", "4i", 0, 0.5, 0.2461], ["V", "1a", 0, 0, 0], ["V", "1b", 0, 0, 0.5], ["V", "1c", 0.5, 0.5, 0], ["Rh", "1d", 0.5, 0.5, 0.5]], "relaxed_in": "r²SCAN", "starting_structure": "a calculated one from the Alexandria database"}, "ground_state": {"method": "r²SCAN", "program": "dft", "energy_above_hull_meV_per_atom": 66}, "notes_on_the_results": {"notes": ["By their coarse meshes of k-points, the list's energies can be several meV off.", "Spins are parallel out to 6.29 Å, and opposed in all of the V2–V2 pairs at 6.32 Å and in all at 7.73 Å. The spins form alternating (001) layers, 6.3 Å apart.", "This is the lowest state found from eight collinear starts. The list's distances and energies, per magnetic atom, are from rougher runs with fewer k-points, on the structure relaxed from parallel spins. With the two compared states relaxed and with the full k-points, this state lies 7.4 meV per magnetic atom below parallel spins. The list leaves out further states, from +12.4 up. The atoms that count as magnetic here are 1/3 of the V."]}}